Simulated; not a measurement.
{"formula": "TlAgCu2F8", "space_group": "I422", "property": "band gap", "method": {"name": "HSE06, without phonons or spin–orbit coupling, but for the values that name the coupling", "program": "dft", "known_error": "In our tests on 44 magnetic insulators of 3d metals, HSE06 missed the measured gap, mostly an edge of absorption, by 0.7 eV on average, and was usually too wide."}, "notes": ["Whether the gap is direct is judged in the zone of the magnetic cell, which is twice as large as the crystal's primitive cell and folds its bands.", "That is with the moments along c, and is only an estimate, since a magnet's band edges may be other states in the two methods.", "The remaining notes are on the crystal's structure and ground state.", "r²SCAN can choose the wrong magnetic order, or give one to a crystal that really has none."], "values": {"band_gap_eV": 2.34, "gap_type": "direct", "least_direct_gap_eV": 2.34, "band_gap_with_spin_orbit_eV": 2.22, "sizes_of_the_largest_moments_within_atomic_spheres_μB": {"Cu": 0.81}}, "structure": {"cell": {"a": 5.47, "c": 10.235}, "sites": [["Tl", "2a", 0, 0, 0], ["Ag", "2b", 0, 0, 0.5], ["Cu", "4d", 0, 0.5, 0.25], ["F", "16k", 0.161, 0.3071, 0.1229]], "relaxed_in": "r²SCAN", "starting_structure": "a calculated one, made by putting other elements into a structure from the Materials Project or the Crystallography Open Database and relaxing it with the learned potential PET-OMat"}, "ground_state": {"method": "r²SCAN", "program": "dft", "energy_above_hull_meV_per_atom": 1, "band_gap_eV": 1.01, "band_gap_with_spin_orbit_eV": 0.89, "magnetic_order": "antiferromagnetic"}, "notes_on_the_results": {"notes": ["The gap with spin–orbit coupling is HSE06's, less the 0.12 eV that the coupling takes from the gap in r²SCAN on this structure."]}, "run_times": {"this_property": ["HSE06 single point with band energies (24 atoms, 32 k-points, bands at 1 k-point, spin-polarised): 73 s on 16 vCPUs (Intel Xeon)."]}}